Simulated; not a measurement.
{"subject": "a clean grain boundary", "material": "Ta (bcc)", "boundary": "Σ27 (552)[1-10] symmetric tilt boundary", "method": "Plane-wave PAW DFT in our DFT code, at 0 K, without vibrations or spin–orbit coupling. The cell is a periodic bicrystal of 114 atoms, with two equivalent boundaries about 13 Å apart. r²SCAN relaxed its atoms (to 0.01 eV/Å, from a shaken start in place of the program's test for saddles) and its third vector, with the other two held at r²SCAN's bulk lattice. The boundary's energy is the bicrystal's excess over the perfect crystal, on the same k-points in the plane. The work of separation is the energy to part one boundary into two faces in the same repeat, so it has no plastic work and no larger reconstruction. The faces are as the cut leaves them, and may keep part of the boundary. r²SCAN relaxed the faces on a coarser mesh, and their energy is on the bicrystal's. The values in PBEsol and RPBE are single points on r²SCAN's structures, scaled evenly to each method's own bulk volume. The bicrystal's mesh has 48 k-points, a Gaussian smearing of 0.15 eV is extrapolated to none, and the smooth cutoff's middle is 450 eV in r²SCAN, 450 eV in PBEsol and 450 eV in RPBE. The search for lower electronic states was on for these energies.", "search": "Potentials only proposed the structures. 4,630 trials, many with annealing, varied the grains' slide and the boundary's number of atoms, in repeats of up to 2 coincidence cells. Most ran on the learned potential NEP89, and the learned potential PET-MAD ranked the best. The first two searches, which were independent, ended on the same energy. r²SCAN relaxed 4 candidates, and this is the lowest that ended soundly, or the simplest within 0.003 J/m² plus 0.7% of it. The cut is the weakest that the potential found among 102 flat and wavy ones, with the two weakest compared in r²SCAN.", "lab_check": "This sort missed its lab check, of clean boundaries in metals. The median of three of our higher-energy boundaries stood for a polycrystal. The energies were measured hot, and ours are at 0 K. Works of separation are unchecked.", "our_tests": "These are of samples from all our crystals. Of 62 boundaries searched again, about three times as long and from other seeds, 4 fell by 3 to 5% in energy and no other by over 1%. In 30, grains 1.7 times as thick changed the energy by 1.3% on average (at most 6.5%), and the excess volume by 0.03 Å (10% of its mean). Relaxing 13 again, with no symmetry and the program's own tolerances and test for saddles, left 12 within 0.5%, while one grain of the other transformed. On six, VASP's r²SCAN was within 3% of our DFT code's in the work of separation, and in the energy within 4%, or 0.003 J/m² for a twin of 0.02.", "doubts": ["Some of these results are doubtful; see the notes after them."], "geometry": {"relation": "The upper grain is the lower one turned by 180° about the boundary's normal.", "disorientation_deg": 31.6, "lower_grain's_directions": {"x": "[1-10]", "y": "[11-5]"}, "r²SCAN_lattice_constants_A": [3.305, 3.305, 3.305], "in_series": ["symmetric tilt about [1-10], at 148.4° (the tilt angle, which is 0° on (001))"]}, "boundary_energy_J_m2": {"r²SCAN": 1.345, "PBEsol": 1.388, "RPBE": 1.243}, "work_of_separation_J_m2": {"r²SCAN": 4.34, "PBEsol": 4.38, "RPBE": 3.71}, "agreement": "The methods agree on the sign of the boundary's energy, and span 11% of r²SCAN's value. The methods agree on the sign of the work of separation, and span 15% of r²SCAN's value.", "r²SCAN_plain_faces": {"about": "r²SCAN relaxed the perfect crystal's slab, 14 Å thick or more and in its smallest repeat, at the flat cut on this plane that the potential found weakest. Where the grains' planes differ, it's the mean of their two slabs. The work to those faces is the work of that cleaving less the boundary's energy.", "work_of_cleaving_the_perfect_crystal_J_m2": 5.66, "work_of_separation_to_those_faces_J_m2": 4.31}, "r²SCAN_form": {"about": "A bond joins atoms within 3.99 Å. An atom is disturbed if its nearest shells, of twelve or more atoms, lie, as a root mean square, over a tenth of the shortest bond from their places in either grain. A hole's radius is the distance from its middle to the nearest nucleus. Counts are for one boundary.", "excess_volume_A3_per_A2": 0.14, "repeat_in_coincidence_cells": 2, "repeat's_area_A2": 80.3, "the_boundary's_plane_is": "no mirror or glide plane", "disturbed_atoms_per_nm2": 33.6, "net_bonds_missing_per_nm2": 2.5, "bonds_cut_in_separation_per_nm2": 57.3, "shortest_distances_A": {"bicrystal": {"Ta–Ta": 2.62}, "bulk": {"Ta–Ta": 2.86}}, "roomiest_hole's_radius_A": {"bicrystal": 2.22, "bulk": 1.85}}, "r²SCAN_sites": {"about": "The 12 most disturbed of the boundary's unlike sites, and then the bulk's.", "columns": ["element", "height_over_the_boundary_A", "in_each_repeat", "bonds", "shortest_bond_A", "mean_bond_A", "voronoi_volume_A3", "bader_charge_e"], "rows": [["Ta", 0.0, 1, 12, 2.73, 2.94, 17.4, -0.18], ["Ta", 0.05, 2, 15, 2.62, 3.22, 20.1, 0.1], ["Ta", 0.78, 2, 13, 2.7, 3.0, 17.8, -0.07], ["Ta", 0.89, 2, 13, 2.69, 3.04, 17.7, -0.23], ["Ta", 1.1, 2, 16, 2.82, 3.21, 19.8, 0.19], ["Ta", 2.18, 2, 13, 2.62, 3.06, 17.6, -0.28], ["Ta", 1.17, 2, 13, 2.7, 3.01, 18.0, -0.09], ["Ta", 2.5, 2, 13, 2.77, 2.98, 17.5, -0.07], ["Ta", 2.02, 2, 13, 2.73, 3.0, 17.8, -0.04], ["Ta", 1.13, 2, 13, 2.71, 3.01, 17.9, -0.05], ["Ta", 2.45, 2, 16, 2.83, 3.18, 19.6, 0.29], ["Ta", 2.58, 2, 13, 2.7, 3.02, 17.5, -0.21], ["Ta", "bulk", null, 14, 2.86, 3.05, 18.0, 0.0]]}, "r²SCAN_other_forms": [{"repeat_in_coincidence_cells": 1, "boundary_energy_J_m2": 1.586, "excess_volume_A3_per_A2": 0.14}, {"repeat_in_coincidence_cells": 1, "boundary_energy_J_m2": 1.595, "excess_volume_A3_per_A2": 0.16}], "r²SCAN_structure": {"about": "The relaxed bicrystal, in Cartesian Å. One boundary lies at z = 12.96, and the other at about 0.", "cell": [[9.347, 0.0, 0.0], [0.0, 8.586, 0.0], [0.0, 0.0, 25.919]], "atoms": ["Ta 2.34 5.98 0.00", "Ta 5.36 5.99 0.05", "Ta 3.58 3.55 0.78", "Ta 8.09 3.44 0.89", "Ta 3.53 8.55 1.10", "Ta 5.79 1.64 1.13", "Ta 1.20 1.69 1.17", "Ta 8.18 0.20 1.37", "Ta 1.09 7.33 2.02", "Ta 5.91 7.42 2.18", "Ta 1.16 4.28 2.45", "Ta 3.57 5.82 2.50", "Ta 8.10 5.78 2.58", "Ta 5.83 4.10 2.74", "Ta 3.49 2.53 3.34", "Ta 8.19 2.48 3.40", "Ta 1.16 0.93 3.79", "Ta 5.85 0.96 3.85", "Ta 3.50 7.98 4.23", "Ta 8.19 7.97 4.28", "Ta 1.19 6.31 4.70", "Ta 5.83 6.33 4.77", "Ta 3.51 4.76 5.13", "Ta 8.17 4.76 5.16", "Ta 1.17 3.23 5.47", "Ta 5.84 3.21 5.54", "Ta 3.50 1.62 6.01", "Ta 8.18 1.62 6.06", "Ta 1.17 8.58 6.45", "Ta 5.84 0.00 6.51", "Ta 3.51 6.97 6.90", "Ta 8.17 6.97 6.95", "Ta 1.17 5.38 7.42", "Ta 5.84 5.36 7.49", "Ta 3.50 3.82 7.80", "Ta 8.19 3.83 7.83", "Ta 1.16 2.26 8.19", "Ta 5.86 2.27 8.26", "Ta 3.52 0.61 8.68", "Ta 8.18 0.60 8.73", "Ta 1.18 7.63 9.11", "Ta 5.84 7.66 9.17", "Ta 3.52 6.10 9.56", "Ta 8.17 6.05 9.62", "Ta 1.15 4.48 10.22", "Ta 3.43 2.81 10.38", "Ta 8.24 2.77 10.46", "Ta 5.83 4.31 10.51", "Ta 1.24 1.17 10.78", "Ta 5.77 1.26 10.94", "Ta 3.50 8.39 11.59", "Ta 5.87 6.90 11.79", "Ta 1.12 6.95 11.83", "Ta 8.20 0.04 11.86", "Ta 3.42 5.15 12.07", "Ta 8.25 5.03 12.18", "Ta 0.69 2.60 12.91", "Ta 7.01 2.61 12.96", "Ta 3.98 2.60 13.01", "Ta 5.77 5.03 13.74", "Ta 1.26 5.15 13.85", "Ta 5.82 0.04 14.06", "Ta 3.55 6.95 14.09", "Ta 8.15 6.90 14.13", "Ta 1.17 8.39 14.33", "Ta 8.25 1.26 14.98", "Ta 3.43 1.17 15.14", "Ta 8.19 4.31 15.41", "Ta 5.78 2.77 15.46", "Ta 1.24 2.81 15.54", "Ta 3.52 4.48 15.70", "Ta 5.85 6.05 16.30", "Ta 1.15 6.10 16.36", "Ta 8.18 7.66 16.75", "Ta 3.50 7.63 16.81", "Ta 5.84 0.60 17.19", "Ta 1.15 0.61 17.24", "Ta 8.16 2.27 17.66", "Ta 3.52 2.26 17.73", "Ta 5.83 3.83 18.09", "Ta 1.18 3.82 18.12", "Ta 8.18 5.36 18.43", "Ta 3.51 5.38 18.50", "Ta 5.85 6.97 18.97", "Ta 1.16 6.97 19.02", "Ta 8.18 0.00 19.41", "Ta 3.50 8.58 19.47", "Ta 5.84 1.62 19.86", "Ta 1.17 1.62 19.91", "Ta 8.18 3.21 20.38", "Ta 3.50 3.23 20.45", "Ta 5.85 4.76 20.76", "Ta 1.16 4.76 20.79", "Ta 8.19 6.33 21.14", "Ta 3.49 6.31 21.22", "Ta 5.83 7.97 21.64", "Ta 1.17 7.98 21.69", "Ta 8.17 0.96 22.07", "Ta 3.51 0.93 22.13", "Ta 5.83 2.48 22.52", "Ta 1.18 2.53 22.58", "Ta 8.19 4.10 23.18", "Ta 5.92 5.78 23.34", "Ta 1.11 5.82 23.42", "Ta 3.52 4.28 23.47", "Ta 8.11 7.42 23.74", "Ta 3.58 7.33 23.90", "Ta 5.84 0.20 24.55", "Ta 3.47 1.69 24.74", "Ta 8.23 1.64 24.79", "Ta 1.15 8.55 24.82", "Ta 5.93 3.44 25.03", "Ta 1.10 3.55 25.14", "Ta 8.66 5.99 25.87"]}, "notes_on_the_results": {"doubts": ["The grains are distorted even in their middles (an atom's neighbours lie up to 0.16 Å from their places), so the two boundaries interact. ", "Its other forms may differ from it only in their grains' thickness.", "In r²SCAN the cleaved cell is spin-polarised."]}, "run_times": ["search for the boundary's low forms, on the learned potential NEP89 (in LAMMPS) and the learned potential PET-MAD, 2 runs: 807 to 842 s each on 16 vCPUs (AMD EPYC).", "r²SCAN relaxation of the bulk, in our DFT code (1 atoms): 16 s on 16 vCPUs (AMD EPYC).", "r²SCAN relaxation of one form of the boundary, with single points of it and of the perfect crystal, in our DFT code, 4 runs (56 to 114 atoms): 328 to 1,556 s each on 16 vCPUs (AMD EPYC, Intel Xeon).", "r²SCAN single points of the bicrystal and the perfect crystal, in our DFT code (114 atoms): 1,765 s on 32 vCPUs (AMD EPYC).", "search for the weakest cut, on the learned potential PET-MAD (114 atoms): 71 s on 16 vCPUs (Intel Xeon).", "r²SCAN relaxation and single point of the cleaved cell, in our DFT code (114 atoms): 10,976 s on 32 vCPUs (Intel Xeon).", "r²SCAN relaxation and single point of the cleaved cell, in our DFT code, in which at least one calculation stopped for want of memory (114 atoms): 5,683 s on 32 vCPUs (AMD EPYC 9755).", "r²SCAN relaxation and single point of the cleaved cell, in our DFT code, 2 runs (32 to 114 atoms): 69 to 439 s each on one H100.", "PBEsol relaxation of the bulk, in our DFT code (1 atoms): 15 s on 16 vCPUs (AMD EPYC).", "PBEsol single points of the bicrystal and the perfect crystal, in our DFT code (114 atoms): 50 s on one H100.", "PBEsol single point of the cleaved cell, in our DFT code (114 atoms): 960 s on 32 vCPUs (Intel Xeon).", "RPBE relaxation of the bulk, in our DFT code (1 atoms): 19 s on 16 vCPUs (AMD EPYC).", "RPBE single points of the bicrystal and the perfect crystal, in our DFT code (114 atoms): 2,690 s on 16 vCPUs (Intel Xeon).", "RPBE single point of the cleaved cell, in our DFT code (114 atoms): 64 s on one H100.", "r²SCAN single points of the bicrystal and the perfect crystal, in our DFT code, 2 runs (56 to 62 atoms): 46 to 76 s each on one H100.", "search for the perfect crystal's weakest flat cut, on the learned potential PET-MAD (32 atoms): 15 s on 8 vCPUs (Intel Xeon)."]}